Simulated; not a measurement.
{"material": "amorphous Ge₂₄Se₆₅S₁₁", "family": "selector and phase-change alloys", "design": {"base": "Se", "second": "Ge", "second_percent": 24, "third": "S", "third_percent": 11, "fourth": null, "fourth_percent": 0}, "nominal_atomic_percent": {"Ge": 24.0, "S": 11.0, "Se": 65.0}, "method": "One cell of this glass, which learned potentials quenched from the melt and DFT then relaxed. One cell's values scatter about the glass's. The melts were cooled under a load, which was chosen to bring six trial glasses near their measured densities. So fast a quench leaves more disorder than a real glass has, and the composition may really crystallise or unmix. VASP then calculated the cells in r²SCAN+rVV10 at one k-point, without spin. A cell counts as relaxed if no force is over 0.15 eV/Å. A learned potential proposes how the ions follow a strain or a field, and directions in which it slides are pinned. That can leave one cell's modulus a fifth too high. The moduli are Voigt's averages, an upper bound. Neighbours are counted within 0.4 Å of the sum of their covalent radii but not across four-membered rings, and their means are over the atoms. The mean bond length averages each kind of bond's median. The formation energy is from the elements' crystals and molecules, whose runs had their own cutoff and k-meshes, with no correction. The electrons' responses are plain r²SCAN's. The spectrum is of independent electrons on a finer mesh, with the empty bands raised by HSE06's shift. Tauc's line is fitted where α is 100,000 to 400,000 per cm. The index is at 1550 nm, from that spectrum alone. The index leaves out the defects' absorption, below the Tauc gap or under 0.25 eV in r²SCAN. A nearly gapless cell's index can be a fifth from the others'.", "check_against_measurements": {"summary": "Against measurements on chalcogenide films and glasses, this method's mean error, and its root-mean-square error in a change, were: density 3% low and 4% (32 cases, and 1 with no value); Young's modulus 14% low and 20% (32 cases); index 7% high and 11% (18 cases); dielectric constant κ 4% high and 24% (8 cases, and 2 with no value); Tauc gap 22% low and 29% (27 cases). Over amorphous materials of all sorts, they were 1% high and 2% for 50 bond lengths, and 1% high and 13% for 53 coordination numbers. Between like materials the Tauc gap did no better than predicting no change. There were too few cases to judge dielectric constant κ. No formation energy or thermal conductivity was compared.", "properties": {"density": {"bar": "met", "least_change_taken_as_resolved": "10%"}, "Young's modulus": {"bar": "missed, with an error in a change of 20%, against a bar of 13% and 44% for predicting no change", "least_change_taken_as_resolved": "22%"}, "refractive index": {"bar": "missed, with an error in a change of 11%, against a bar of 3.5% and 22% for predicting no change", "least_change_taken_as_resolved": "13%"}, "mean bond length": {"bar": "missed, with an error in a change of 2.7% among films, against a bar of 2% and 22% for predicting no change", "least_change_taken_as_resolved": "4%"}, "mean coordination number": {"bar": "missed, with an error in a change of 13% (15% among films), against a bar of 10% and 69% for predicting no change", "least_change_taken_as_resolved": "17%"}}, "failed": {"Tauc gap, between like materials": "an error in a change of 29%, against a bar of 9% and 24% for predicting no change"}}, "atoms_in_the_cell": {"Ge": 24, "S": 11, "Se": 65}, "density_g_per_cm3": 4.011, "youngs_modulus_gpa": 17.012, "mean_coordination": 2.48, "mean_bond_length_angstrom": 2.351, "formation_energy_ev_per_atom": -0.146, "static_dielectric_constant": 7.558, "refractive_index": 2.408, "tauc_gap_ev": 1.856, "bulk_modulus_gpa": 11.45, "shear_modulus_gpa": 6.792, "electronic_dielectric_constant": 5.861, "hse06_gap_between_levels_at_gamma_ev": 1.915, "failures": [], "structure_from_the_learned_potential": {"cubic_cell_side_angstrom": 14.389, "positions_angstrom": {"Ge": [[10.655, 5.158, 3.218], [8.912, 2.426, 13.183], [8.799, 2.441, 2.411], [4.406, 8.074, 4.562], [5.736, 0.026, 7.485], [12.358, 7.806, 4.354], [6.677, 3.404, 7.405], [7.82, 11.917, 6.684], [3.121, 9.897, 12.73], [0.733, 0.745, 11.369], [11.486, 12.017, 7.573], [10.494, 10.653, 10.056], [9.278, 10.221, 12.797], [2.086, 7.0, 10.92], [5.99, 1.98, 0.372], [7.689, 5.648, 9.993], [13.739, 13.445, 1.438], [11.555, 11.083, 2.704], [10.491, 5.552, 11.94], [13.916, 6.623, 13.729], [14.078, 0.063, 7.742], [4.824, 9.403, 1.782], [0.047, 10.156, 0.598], [8.174, 10.74, 1.091]], "S": [[10.501, 3.291, 11.886], [3.382, 5.748, 12.267], [12.177, 10.432, 0.628], [8.329, 8.849, 14.283], [9.165, 12.092, 14.023], [1.579, 0.968, 6.917], [5.612, 6.314, 9.56], [8.73, 4.678, 2.228], [1.469, 4.567, 1.69], [8.129, 9.706, 6.713], [10.967, 12.803, 9.602]], "Se": [[9.172, 7.031, 8.769], [0.396, 13.432, 9.764], [0.787, 7.985, 6.151], [2.053, 5.855, 8.837], [10.765, 4.963, 5.607], [8.268, 6.304, 12.204], [11.509, 6.453, 13.9], [7.329, 1.386, 6.372], [11.181, 6.182, 9.721], [3.654, 12.948, 11.026], [14.188, 7.326, 11.504], [12.889, 10.094, 4.417], [5.328, 4.604, 4.394], [3.619, 4.574, 1.306], [13.17, 3.533, 7.771], [12.826, 13.276, 13.597], [7.859, 0.742, 11.86], [6.343, 8.934, 7.756], [12.392, 3.788, 2.327], [6.203, 7.893, 2.996], [7.075, 3.811, 13.753], [0.935, 11.774, 2.09], [0.871, 10.734, 12.832], [13.287, 1.067, 12.869], [9.899, 1.827, 4.433], [1.186, 2.13, 5.104], [4.482, 13.307, 5.803], [9.93, 1.349, 0.65], [3.542, 5.915, 5.151], [3.693, 2.455, 0.165], [11.463, 9.766, 12.005], [2.995, 9.541, 3.303], [4.192, 8.304, 14.158], [10.976, 7.228, 6.198], [11.512, 9.723, 8.142], [4.387, 4.744, 10.566], [4.734, 11.662, 12.615], [8.003, 3.391, 9.379], [3.174, 9.055, 10.509], [6.499, 12.63, 4.8], [5.931, 11.481, 1.437], [6.888, 12.744, 8.692], [13.487, 3.723, 10.063], [12.242, 2.196, 4.039], [0.491, 7.884, 1.132], [2.02, 0.767, 3.296], [1.252, 2.909, 10.537], [9.256, 10.6, 3.183], [8.214, 10.375, 10.687], [0.07, 6.95, 8.113], [4.547, 1.243, 9.122], [2.67, 0.084, 12.573], [9.921, 12.804, 5.992], [6.533, 14.338, 13.626], [10.999, 7.363, 2.498], [4.545, 9.553, 6.426], [12.142, 1.433, 7.613], [11.906, 13.398, 2.956], [4.317, 3.143, 7.744], [13.577, 12.488, 6.555], [7.098, 5.136, 5.847], [6.556, 1.708, 2.678], [0.528, 1.127, 1.545], [0.428, 4.426, 14.137], [0.013, 6.578, 4.444]]}}, "structure_relaxed_by_dft": {"cubic_cell_side_angstrom": 14.411, "positions_angstrom": {"Ge": [[10.696, 5.181, 3.231], [8.967, 2.416, 13.198], [8.823, 2.446, 2.404], [4.381, 8.051, 4.55], [5.783, 0.068, 7.527], [12.417, 7.806, 4.365], [6.701, 3.434, 7.426], [7.862, 11.966, 6.747], [3.101, 9.934, 12.739], [0.656, 0.753, 11.406], [11.512, 12.03, 7.606], [10.485, 10.643, 10.088], [9.246, 10.162, 12.833], [2.079, 7.0, 10.936], [6.006, 1.999, 0.359], [7.723, 5.704, 9.999], [13.743, 13.462, 1.388], [11.597, 11.093, 2.704], [10.503, 5.576, 11.961], [13.935, 6.643, 13.78], [14.093, 0.061, 7.745], [4.781, 9.398, 1.783], [14.409, 10.184, 0.549], [8.177, 10.719, 1.13]], "S": [[10.505, 3.307, 11.842], [3.425, 5.752, 12.265], [12.153, 10.472, 0.595], [8.3, 8.811, 14.353], [9.147, 12.053, 14.046], [1.577, 0.946, 6.888], [5.632, 6.359, 9.547], [8.773, 4.688, 2.217], [1.469, 4.509, 1.712], [8.16, 9.739, 6.785], [10.961, 12.801, 9.644]], "Se": [[9.233, 7.093, 8.814], [0.353, 13.461, 9.788], [0.802, 7.996, 6.176], [2.077, 5.846, 8.851], [10.839, 4.975, 5.608], [8.283, 6.343, 12.223], [11.522, 6.443, 13.939], [7.442, 1.4, 6.467], [11.199, 6.143, 9.728], [3.615, 13.037, 11.087], [14.183, 7.279, 11.526], [12.921, 10.113, 4.431], [5.379, 4.628, 4.416], [3.62, 4.608, 1.349], [13.234, 3.536, 7.775], [12.781, 13.298, 13.595], [7.918, 0.685, 11.912], [6.351, 8.999, 7.791], [12.409, 3.804, 2.3], [6.109, 7.772, 2.915], [7.118, 3.802, 13.742], [0.94, 11.788, 2.026], [0.807, 10.672, 12.779], [13.199, 1.085, 12.867], [9.924, 1.849, 4.431], [1.165, 2.112, 5.075], [4.56, 13.369, 5.809], [9.971, 1.35, 0.653], [3.59, 5.904, 5.244], [3.72, 2.556, 0.088], [11.423, 9.669, 12.013], [2.955, 9.547, 3.315], [4.126, 8.311, 14.178], [11.006, 7.248, 6.183], [11.516, 9.729, 8.167], [4.424, 4.788, 10.555], [4.676, 11.727, 12.687], [8.024, 3.443, 9.405], [3.163, 9.069, 10.525], [6.593, 12.703, 4.84], [5.931, 11.466, 1.481], [6.892, 12.772, 8.747], [13.53, 3.755, 10.069], [12.278, 2.172, 3.984], [0.457, 7.935, 1.152], [1.966, 0.756, 3.263], [1.256, 2.892, 10.556], [9.293, 10.635, 3.208], [8.189, 10.383, 10.723], [0.064, 6.894, 8.108], [4.572, 1.314, 9.144], [2.549, 0.05, 12.673], [9.958, 12.852, 6.03], [6.611, 14.348, 13.703], [11.064, 7.378, 2.49], [4.617, 9.6, 6.349], [12.173, 1.444, 7.606], [11.948, 13.413, 2.961], [4.33, 3.156, 7.688], [13.598, 12.494, 6.569], [7.17, 5.145, 5.857], [6.56, 1.743, 2.677], [0.475, 1.142, 1.501], [0.483, 4.475, 14.131], [0.053, 6.572, 4.468]]}}, "run_times": ["melt and quench on a learned NEP in LAMMPS, and an anneal on PET-MAD-S 1.6, 6 runs (100 atoms): 773 to 1,845 s each on 4 vCPUs (AMD EPYC, Intel Xeon).", "r²SCAN+rVV10 relaxation in VASP, 6 runs (100 atoms): 464 to 2,314 s each on 16 vCPUs (AMD EPYC).", "r²SCAN response to a field in VASP, 4 runs (100 atoms): 1,613 to 2,755 s each on 16 vCPUs (AMD EPYC).", "r²SCAN+rVV10 force constants in VASP, 4 runs (100 atoms): 794 to 1,029 s each on 16 vCPUs (AMD EPYC).", "r²SCAN+rVV10 elastic constants in VASP, 6 runs (100 atoms): 873 to 2,203 s each on 16 vCPUs (AMD EPYC, Intel Xeon).", "HSE06 levels in VASP, 4 runs (100 atoms): 265 to 1,683 s each on 16 vCPUs (AMD EPYC).", "r²SCAN optical spectrum in VASP, 4 runs (100 atoms): 513 to 1,118 s each on 16 vCPUs (AMD EPYC)."]}